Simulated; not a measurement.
{"formula": "Sr2ZnRuO5", "space_group": "Cmc2_1", "property": "spontaneous polarisation and its reversal", "method": {"name": "r²SCAN, by the Berry phase along a path from a relaxed non-polar structure, at 0 K", "program": "The DFT code, with our own scripts for that structure, the path, the branch and the barrier", "known_error": "In our tests on 22 ferroelectric phases, the polarisation at 0 K was typically 28% from the one measured at finite temperature and usually too high, by half or more in all five with barriers under 5 meV per atom. At worst it was 6.6 times the measured one in SrBi₂Ta₂O₉ and 3.5 times in Sn₂P₂S₆, or 1.9 and 2.3 times other published values, which we took up only after seeing those misses. No measurement tests the barrier or the field."}, "notes": ["The polarisation is the change from the reference, a non-polar structure halfway to the reversed crystal, on the one branch that the Berry phase follows over 7 points of a path from there to the crystal, which are interpolated and not relaxed. It is the charge that this route carries, and one that moves other atoms, or turns whole molecules, can give another size or the opposite sign.", "The reference was relaxed with its symmetry held, and is given with its own axes, origin and order of sites.", "The reference is the top of the path. Another route could be easier.", "The ideal field comes from the path's steepest slope of the energy against the polarisation, with the whole crystal turning over at once. Real crystals switch at far lower fields, by moving the walls between domains, if they don't break down first.", "Of six far references that were found, DFT was given only the two that a learned potential, PET-OMat, chose after relaxing each itself. No value here is the potential's.", "References were sought only in the cell of the crystal's magnetic order. An antipolar order that needs a larger cell wasn't tried, and could lie far lower, even below the crystal.", "The remaining notes are on the crystal's structure and ground state.", "r²SCAN can choose the wrong magnetic order, or give one to a crystal that really has none."], "caution": "Some of these results are doubtful; see the notes after them.", "values": {"spontaneous_polarisation_μC_per_cm2": 37.6, "switching_barrier_upper_bound_meV_per_atom": 35.0, "polar_well_depth_upper_bound_meV_per_atom": 35.0, "ideal_switching_field_upper_bound_MV_per_cm": 17.7, "its_components_along_the_axes_μC_per_cm2": {"c": 37.6}, "quanta_between_branches_μC_per_cm2": {"c": 68.7}, "shifts_along_the_polarisation_Å": {"Sr1": 0.47, "Sr2": 0.06, "Zn": 0.63, "Ru": 0.08, "O1": -0.24, "O2": 0.1, "O3": 0.06, "O4": 0.2, "O5": -0.12}, "reference_band_gap_eV": 0.84, "reference_energy_above_the_crystal_meV_per_atom": 35.0, "reference_structure": {"space_group": "Cmcm", "cell": {"a": 3.32, "b": 14.181, "c": 9.663}, "sites": [["Sr", "8f", 0, 0.3772, 0.0314], ["Zn", "4c", 0, 0.0129, 0.25], ["Ru", "4c", 0, 0.7235, 0.25], ["O", "4a", 0, 0, 0], ["O", "4c", 0, 0.5814, 0.25], ["O", "4c", 0, 0.8642, 0.25], ["O", "8f", 0, 0.2162, 0.1241]]}}, "structure": {"cell": {"a": 3.313, "b": 14.078, "c": 10.117}, "sites": [["Sr", "4a", 0, 0.1112, 0], ["Sr", "4a", 0, 0.1312, 0.3967], ["Zn", "4a", 0, 0.4577, 0.2346], ["Ru", "4a", 0, 0.2152, 0.6797], ["O", "4a", 0, 0.071, 0.6488], ["O", "4a", 0, 0.2823, 0.0563], ["O", "4a", 0, 0.3016, 0.3046], ["O", "4a", 0, 0.3507, 0.6919], ["O", "4a", 0, 0.4991, 0.91]], "relaxed_in": "r²SCAN", "starting_structure": "a calculated one from the Alexandria database"}, "ground_state": {"method": "r²SCAN", "program": "dft", "energy_above_hull_meV_per_atom": 63, "magnetic_order": "antiferromagnetic"}, "notes_on_the_results": {"notes": ["The shifts of the crystal's sites run from the reference to the crystal, and are measured from the mean of the O atoms. The largest shift in any direction is 0.75 Å, of Zn.", "The path has a gap at every point that was calculated.", "The search went on to far references, which take a large shear, or a shift of over 1.2 Å for some atom or 0.56 Å as a root mean square. Their paths' values are printed only for comparison, since a real crystal may well not switch by so long a route.", "A far one, in space group Pmmm, lies 105 meV per atom above the crystal. Its unrelaxed path's barrier is 120 meV per atom, and it carries 37.6 μC/cm².", "A far one, in space group Pmmm, lies 104 meV per atom above the crystal. Its unrelaxed path's barrier is 163 meV per atom, and it carries 37.6 μC/cm².", "The remaining notes are on the crystal's structure and ground state.", "Without a U, the gap in r²SCAN of a compound with moments on an open d shell can be several times too narrow.", "The ground state leaves out spin–orbit coupling, which is strong on Ru, and can change or remove the moments, and with them the order and any gap."]}, "run_times": {"this_property": ["r²SCAN relaxation, 7 runs (36 atoms, spin-polarised): from 14 s (40 k-points, 2 steps) to 59 s (24 k-points, 8 steps) on 16 vCPUs (Intel Xeon), summing to 4.8 min.", "r²SCAN single point, 4 runs (spin-polarised): from 12 s (18 atoms, 160 k-points) to 39 s (36 atoms, 90 k-points) on 16 vCPUs (Intel Xeon), summing to 90 s.", "r²SCAN single point with band energies, 7 runs (spin-polarised): from 18 s (18 atoms, 160 k-points, bands at 42 k-points) to 2.2 min (36 atoms, 90 k-points, bands at 102 k-points) on 16 vCPUs (Intel Xeon), summing to 5.2 min.", "r²SCAN single point with Berry-phase polarisation, 27 runs (36 atoms, 48 k-points, spin-polarised): 15 to 81 s each on 16 vCPUs (Intel Xeon), summing to 22 min.", "The learned potential PET-OMat, screening of polarisation-switching paths (36 atoms, 6 paths): 39 s on 4 vCPUs (Intel Xeon).", "Together these used 9.1 vCPU-hours."]}}